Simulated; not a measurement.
{"formula": "La2Cu2O2TeSe", "space_group": "P4mm", "property": "electric field gradients and quadrupole couplings", "method": {"name": "r²SCAN", "program": "dft", "known_error": "In our tests on 74 crystals, 83 quadrupole couplings of various elements lay typically 10% from the measured ones, and within 25% four times in five, though small ones can be far off."}, "notes": ["The gradients are for atoms at rest. Vzz is the tensor's principal value of largest size. A coupling is the size of eQVzz/h, for the isotope's tabulated quadrupole moment Q (Stone, IAEA, INDC(NDS)-0833, 2021). A site's number counts its element's sites in the structure's order.", "Spin–orbit coupling is left out, which can move the gradients at and beside Te. In our tests it moved some heavy elements' by next to nothing, and Bi's in Bi₂Se₃ by over half.", "The remaining notes are on the crystal's structure and ground state.", "r²SCAN binds monovalent Cu in oxides too weakly against divalent Cu and the metal, by about 0.1 eV for each Cu atom in our test against measurement. So it makes Cu₂O unstable against CuO and Cu, though the real one is stable.", "r²SCAN puts Cu's and Ag's filled d levels too high, so such a compound's gap is typically 0.6 to 1.1 eV too narrow, and can close.", "With spin–orbit coupling a gap in r²SCAN is usually too narrow, so it needn't be nearer the real one than the gap without."], "values": {"sites": {"La1": {"Vzz_1e21_V_per_m2": 8.8, "asymmetry": 0.0, "isotope": "139La", "quadrupole_coupling_size_MHz": 43.8, "highest_NQR_line_MHz": 9.39}, "La2": {"Vzz_1e21_V_per_m2": 9.29, "asymmetry": 0.0, "isotope": "139La", "quadrupole_coupling_size_MHz": 46.3, "highest_NQR_line_MHz": 9.92}, "Cu": {"Vzz_1e21_V_per_m2": 0.65, "asymmetry": 0.45, "Vzz_axis": "at right angles to c", "isotope": "63Cu", "quadrupole_coupling_size_MHz": 3.47, "highest_NQR_line_MHz": 1.79}, "O": {"Vzz_1e21_V_per_m2": 0.48, "asymmetry": 0.76, "isotope": "17O", "quadrupole_coupling_size_MHz": 0.299, "highest_NQR_line_MHz": 0.082}, "Te": {"Vzz_1e21_V_per_m2": 7.66, "asymmetry": 0.0}, "Se": {"Vzz_1e21_V_per_m2": -3.28, "asymmetry": 0.0}}}, "structure": {"cell": {"a": 4.117, "c": 9.111}, "sites": [["La", "1a", 0, 0, 0], ["La", "1b", 0.5, 0.5, 0.2658], ["Cu", "2c", 0.5, 0, 0.6597], ["O", "2c", 0.5, 0, 0.134], ["Te", "1a", 0, 0, 0.4768], ["Se", "1b", 0.5, 0.5, 0.8172]], "relaxed_in": "r²SCAN", "starting_structure": "a calculated one from the Open Quantum Materials Database"}, "ground_state": {"method": "r²SCAN", "program": "dft", "energy_above_hull_meV_per_atom": 9, "magnetic_order": "none"}, "notes_on_the_results": {"notes": ["By Löwdin's projections, Cu's d orbitals hold 9.85 electrons, and dxy + dx²−y² − (dxz + dyz)/2 − dz² is 0.00, with z along the axis of Vzz. These counts move charge from anions to cations, so they compare only between sites with like neighbours, and to about 0.03 electron. A positive imbalance makes Vzz more positive, but uneven p orbitals, which aren't counted, often outweigh it."]}, "run_times": {"this_property": ["r²SCAN single point with electric field gradients (8 atoms, 256 k-points): 19 s on 4 vCPUs (AMD EPYC).", "r²SCAN single point (8 atoms, 256 k-points): 20 s on 4 vCPUs (AMD EPYC).", "Together these used 2.6 vCPU-minutes."]}}